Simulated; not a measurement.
{"formula": "La4BiSb2Te", "space_group": "P2/m", "property": "plasma frequency and Fermi velocity", "method": {"name": "r²SCAN+rVV10", "program": "The DFT code and BoltzTraP2 26.3.1", "known_error": "In our tests on 28 metals, its plasma frequencies missed the measured ones by 13% in the median and were mostly too high, most of all in the magnets Fe and FeSn, at 1.7 and 2.6 times the measured."}, "notes": ["BoltzTraP2 interpolated the bands from 540 irreducible k-points. The sums over the Fermi surface are at 300 K, without spin–orbit coupling. The plasma frequency is Drude's, unscreened. All electrons are taken to have one mean free path λ, which isn't calculated. Correlations that make electrons heavier are left out."], "values": {"plasma_frequency_eV": 3.09, "rms_fermi_velocity_1e5_m_per_s": 6.62, "resistivity_times_mean_free_path_1e-16_ohm_m2": 34.3, "lowest_plasma_frequency_eV": 3.04, "highest_plasma_frequency_eV": 3.14, "resistivity_times_mean_free_path_along_best_axis_1e-16_ohm_m2": 33.6, "resistivity_times_mean_free_path_along_worst_axis_1e-16_ohm_m2": 35.6}, "structure": {"cell": {"a": 7.997, "b": 4.622, "c": 8.01, "beta": 109.44}, "sites": [["La", "2m", 0.2459, 0, 0.7426], ["La", "2n", 0.2506, 0.5, 0.2557], ["Bi", "1a", 0, 0, 0], ["Sb", "1f", 0, 0.5, 0.5], ["Sb", "1g", 0.5, 0, 0.5], ["Te", "1e", 0.5, 0.5, 0]], "relaxed_in": "r²SCAN+rVV10", "starting_structure": "a calculated one from the Alexandria database"}, "ground_state": {"method": "r²SCAN+rVV10", "program": "dft", "energy_above_hull_meV_per_atom": 0, "magnetic_order": "none"}, "notes_on_the_results": {"notes": ["The plasma frequency is 3.14 eV along b, 3.09 at 13° from [101] and 3.04 at 12° from [10−1], with a root mean square of 3.09. On their own k-mesh, these sums have 0.29 states per eV and atom at the Fermi level.", "The resistivity times λ is 33.6 × 10⁻¹⁶ Ω m² along b, 33.7 at 6° from [101] and 35.6 at 6° from [10−1], with a harmonic mean of 34.3."]}, "run_times": {"this_property": ["r²SCAN+rVV10 single point with band energies, 5 runs (8 atoms, 144 k-points): from 10 s (bands at 78 k-points) to 24 s (bands at 540 k-points) on 16 vCPUs (AMD EPYC), summing to 89 s.", "BoltzTraP2, band interpolation and Boltzmann transport, 3 runs (8 atoms): from 4 s (2 bands, 78 irreducible k-points) to 5 s (3 bands, 540 irreducible k-points) on 4 vCPUs (AMD EPYC), summing to 14 s.", "Together these used 25 vCPU-minutes."]}}